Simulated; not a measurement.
{"formula": "Ba3Sr2Mg3", "space_group": "Immm", "property": "Bader charges", "method": {"name": "r²SCAN, with Bader's analysis of the density", "program": "our DFT code", "known_error": "In our tests on over 100 crystals, our DFT code's and VASP's mean charges of an element differed by 0.01 e in the median, and by about 0.3 e at most, in perchlorates, where our DFT code's match a calculation with all the electrons."}, "notes": ["Sites are numbered by element in the order of the structure's list, and are given only where an element's atoms differ by 0.05 e or more.", "A Bader charge is not an oxidation state: in a salt it's usually smaller, and in an alloy it also counts how the atoms share the space.", "Our own script averages the atoms' charges, and gives any maximum of the density on a bond between two like atoms of a non-metal or metalloid to those atoms."], "caution": "Some of these results are doubtful; see the notes after them.", "values": {"mean_charges_e": null}, "structure": {"cell": {"a": 4.369, "b": 6.423, "c": 26.222}, "sites": [["Ba", "2a", 0, 0, 0], ["Ba", "4j", 0.5, 0, 0.3814], ["Sr", "4i", 0, 0, 0.2277], ["Mg", "2c", 0.5, 0.5, 0], ["Mg", "4j", 0.5, 0, 0.1174]], "relaxed_in": "r²SCAN", "starting_structure": "a calculated one from the Alexandria database"}, "ground_state": {"method": "r²SCAN", "program": "our DFT code", "energy_above_hull_meV_per_atom": 42, "magnetic_order": "ferrimagnetic"}, "notes_on_the_results": {"notes": ["A run for this analysis departs from the ground state's: a moment differs by 0.16 μB. So one of the two isn't converged, or they are in different states. For that reason its figures, which follow, don't count as the crystal's values.", "Bader charges, in e, as each element's mean: Ba +0.90, Sr +0.47 and Mg −1.21.", "Where an element's atoms differ, their charges by site are: Ba1 +0.94, Ba2 +0.88, Mg1 −0.91 and Mg2 −1.36.", "The atoms' regions have mean volumes, in Å³, of: Ba 38.9, Sr 43.0 and Mg 55.1.", "The remaining notes are on the crystal's structure and ground state.", "DFT often gives a metal weak moments that the real one lacks, so this one's may not be real."]}, "run_times": {"this_property": ["Our DFT code, r²SCAN single point with Bader charges, 2 runs (8 atoms, 336 k-points, spin-polarised): 54 to 58 s each on 16 vCPUs (AMD EPYC)."]}}